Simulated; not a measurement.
{"formula": "CsThS3", "space_group": "C2/m", "property": "effective masses", "method": {"name": "r²SCAN+rVV10 without spin–orbit coupling or phonons, as the bare bands' conductivity masses, averaged over each edge's carriers at 300 K", "program": "The DFT code and BoltzTraP2 26.3.1"}, "notes": ["A carrier's mass is the harmonic mean over directions.", "The distance to the next band is the least at one k-point, among the states within 0.1 eV of the edge.", "Values are capped at 50 mₑ. A heavier mass is only rough, and the interpolation's noise can make it far too light.", "In reality an actinide's 5f bands are much changed by spin–orbit coupling and by correlation, which are left out, so the figures for any edge that is made of them are only a rough guide.", "Coordinates of k are in the reciprocal axes of the conventional cell.", "The remaining notes are on the crystal's structure and ground state.", "The gap in r²SCAN+rVV10 is typically 20 to 30% too narrow, by our tests."], "caution": "Some of these results are doubtful; see the notes after them.", "structure": {"cell": {"a": 17.866, "b": 4.232, "c": 9.993, "beta": 124.15}, "sites": [["Cs", "4i", 0.0961, 0, 0.4354], ["Th", "4i", 0.3269, 0, 0.9271], ["S", "4i", 0.15, 0, 0.8595], ["S", "4i", 0.2294, 0, 0.2847], ["S", "4i", 0.4789, 0, 0.8796]], "relaxed_in": "r²SCAN+rVV10", "starting_structure": "a calculated one from the Alexandria database"}, "values": {"electron_mass_mₑ": 1.4, "electron_masses_by_direction_mₑ": {"along b": 0.86, "at 16° from the normal to the ab plane": 1.5, "at 16° from a": 3.1}, "electron_density_of_states_mass_mₑ": 1.4, "effective_density_of_conduction_states_at_300_K_per_cm3": 4.1e+19, "conduction_bottom_at": "zone-boundary point k = (1, 0, −0.5)", "distance_to_the_next_conduction_band_eV": 0.51, "hole_mass_mₑ": 4.3, "hole_masses_by_direction_mₑ": {"along b": 1.8, "at 26° from the normal to the ab plane": 9.7, "at 6° from [10−1]": "over 50"}, "hole_density_of_states_mass_mₑ": 5.0, "effective_density_of_valence_states_at_300_K_per_cm3": 2.8e+20, "valence_top_at": "zone-boundary point k = (1, 0, 0)", "distance_to_the_next_valence_band_eV": 0.34}, "ground_state": {"method": "r²SCAN+rVV10", "program": "dft", "energy_above_hull_meV_per_atom": 68, "magnetic_order": "none"}, "notes_on_the_results": {"notes": ["Holes, whose edge lies at the zone-boundary point k = (1, 0, 0): 1.75 mₑ along b, 9.65 at 26° from the normal to the ab plane and 60 at 6° from [10−1], with a harmonic mean of 4.33. Their density-of-states mass, with all bands and valleys, is 4.96 mₑ. At the edge's own wavevector, the next band lies 0.37 eV lower. Among the states within 0.1 eV of the edge, that vertical distance falls to about 0.34 eV."], "on_the_method": {"known_error": "We have no test on bands as narrow as its holes', whose masses depend strongly on the functional, and whose real carriers often hop as small polarons."}}, "run_times": {"this_property": ["r²SCAN+rVV10 single point with band energies, 5 runs (10 atoms, 40 k-points): from 7 s (bands at 55 k-points) to 17 s (bands at 320 k-points) on 16 vCPUs (Intel Xeon), summing to 62 s.", "BoltzTraP2, band interpolation and Boltzmann transport (10 atoms, 3 bands, 278 irreducible k-points): 4 s on 4 vCPUs (Intel Xeon).", "Together these used 17 vCPU-minutes."]}}